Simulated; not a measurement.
{"reaction": "Ta(NMe2)5 → TaH(NMe2)4 + MeN=CH2", "what": "β-Hydride elimination from NMe2 in pentakis(dimethylamido)tantalum (PDMAT), in the gas", "ligands": {"NMe2": "dimethylamido"}, "about": "Each species is calculated as one uncharged molecule in vacuum, in its lowest form found, whatever its form in a real solid, liquid or vapour. Molecules are chosen to fill series, and some have never been made.", "series": ["β-Hydride elimination from NMe2 in M(NMe2)5, in the gas", "β-Hydride elimination from X in TaX5, in the gas", "β-Hydride elimination from NMe2 in Ta(NMe2)Z4, in the gas"], "method": {"program": "The DFT code, in Gaussian basis sets, with all electrons and scalar relativity (X2C).", "structures": "Shapes, conformers and spins were searched with the learned potential OrbMol-v2. The lowest few of each spin were then relaxed in PBE0-D3(BJ), which also gave the harmonic vibrations. That used x2c-TZVPPall on C and H, and the energies' basis on other atoms.", "energies": "Single points on those structures, each with a search for lower electronic states, in x2c-TZVPPall (quadruple zeta from K on) with added diffuse functions, and with no counterpoise correction. Open shells are unrestricted, and so is a singlet where that lowers it. Each species has the spin that is lowest in ωB97M-V, which is the main method. ωB97M(2) is a double hybrid.", "thermal_terms": "An ideal gas at 1 bar, of rigid rotors with PBE0-D3(BJ)'s unscaled harmonic vibrations. The entropy of modes under about 100 cm⁻¹ is damped by Grimme's formula. Only one conformer counts, so entropies and free energies of floppy molecules are rough. All the methods share these terms, and the spin–orbit shift.", "charges_and_bond_orders": "Intrinsic charges and spin populations come from the DFT code's own form of intrinsic atomic orbitals, and bond orders are Wiberg–Mayer indices in similar orbitals.", "spin_orbit_coupling": "Its shift is that of self-consistent two-component PBE0, in a triple-zeta basis with spin–orbit core potentials on heavy atoms. A light degenerate radical has its first-order lowering instead, and a free F, Cl or Br atom has its hydride's shift plus that lowering (an atom's from the DFT code's built-in PBE atom)."}, "check_against_measurements": "This kind of step is unchecked, as the check had no such case. On 16 measured enthalpies of reductive elimination (of H2, CH4, SiH4 or a halogen, mostly from groups 13 and 14), ωB97M-V is off by a mean of 11 kJ/mol (3.7%), and passes the marks that were set beforehand.", "check_of_the_search": "Of 139 random reactions that were searched again, with 2.5 times the effort and other random starts, 0 of 263 species and 2 of 32 saddles came out over 4 kJ/mol lower. The largest fall in a barrier was 41 kJ/mol (13%). The reaction enthalpies moved by a mean of 0.1 kJ/mol (0.04%). That leaves out 1 whose repeat hadn't ended.", "products_less_reactants": {"enthalpy_at_298_K_kJ_per_mol": {"ωB97M-V": 156.7, "PBE0-D3(BJ)": 163.4, "r²SCAN-D4": 161.7, "ωB97M(2)": 161.5}, "agreement": "The 4 values agree on its sign. They span 7 kJ/mol, or 4% of ωB97M-V's.", "its_parts_kJ_per_mol": {"ωB97M-V electronic energy": 173.0, "spin–orbit shift": -0.3, "PBE0-D3(BJ) zero-point energy": -18.1, "heating to 298 K": 2.1}, "PBE0-D3(BJ)_entropy_at_298_K_J_per_mol_K": 196, "ωB97M-V_Gibbs_energy_at_1_bar_kJ_per_mol": {"298 K": 98, "500 K": 59, "700 K": 21}, "D3(BJ)_dispersion's_part_of_PBE0's_value_kJ_per_mol": 28.8}, "barrier": {"path": "One step, in the reactant's spin, in which a hydrogen moves from the ligand's β carbon to the centre, through a four-membered ring. No other mechanism was searched, and one may be faster.", "search": "It's the lowest found in 48 tries with the learned potential OrbMol-v2, refined in PBE0-D3(BJ). It was followed downhill to both sides in PBE0-D3(BJ) too.", "check_against_measurements": "This reaction counts as unchecked, as the check had too few cases like it. A check on 9 measured activation energies (of β-hydride elimination from alkyls of B, Al and Ga, and of the decay of SiH4, Si2H6 and GeH4) missed its marks, as only 5 gave a saddle in PBE0. With ωB97M-V added for such saddles, 9 of the same cases give one, and ωB97M-V is off by a mean of 10 kJ/mol (6.3%), and most on Si2H6, whose saddle lies under its products. Its changes between like molecules are 83% off, and too few are clear for a verdict.", "notes": ["In enthalpy the saddle lies below the separate products, so parting those takes more than this barrier."], "from_the_separate_reactants_to_the_saddle_without_tunnelling": {"enthalpy_at_298_K_kJ_per_mol": {"ωB97M-V": 152.1, "PBE0-D3(BJ)": 160.6, "r²SCAN-D4": 156.6, "ωB97M(2)": 152.0}, "agreement": "The 4 values agree on its sign. They span 9 kJ/mol, or 6% of ωB97M-V's.", "its_parts_kJ_per_mol": {"ωB97M-V electronic energy": 164.4, "spin–orbit shift": 0.2, "PBE0-D3(BJ) zero-point energy": -11.7, "heating to 298 K": -0.8}, "PBE0-D3(BJ)_entropy_at_298_K_J_per_mol_K": 3, "ωB97M-V_Gibbs_energy_at_1_bar_kJ_per_mol": {"298 K": 151, "500 K": 152, "700 K": 152}, "D3(BJ)_dispersion's_part_of_PBE0's_value_kJ_per_mol": -2.0}, "saddle_in_PBE0-D3(BJ)": {"imaginary_wavenumber_cm⁻¹": 166, "breaking": [{"bond": "C–H", "length_Å": 2.053, "order": 0.12}, {"bond": "Ta–N", "length_Å": 2.516, "order": 0.23}], "forming": [{"bond": "Ta–H", "length_Å": 1.838, "order": 0.61}], "moving_hydrogen's_intrinsic_charge_e": -0.28, "centre's_intrinsic_charge_e": 1.42, "atoms_Å": "Ta 0.000 0.000 0.000; C 0.776 2.604 1.227; N -0.213 1.980 0.366; C -1.163 2.984 -0.046; H 1.295 3.419 0.704; H 1.525 1.889 1.566; H 0.303 3.044 2.118; H -1.858 2.583 -0.778; H -1.733 3.375 0.809; H -0.643 3.842 -0.495; C -0.994 -0.113 2.824; N -0.939 -0.856 1.583; C -1.561 -2.139 1.766; H -0.518 0.863 2.734; H -0.494 -0.655 3.641; H -2.034 0.052 3.144; H -2.609 -2.032 2.091; H -1.054 -2.725 2.549; H -1.538 -2.714 0.843; C 3.037 0.008 0.059; N 1.812 -0.448 0.684; C 2.132 -1.161 1.902; H 3.579 0.699 0.720; H 3.708 -0.836 -0.144; H 2.824 0.520 -0.877; H 1.237 -1.587 2.347; H 2.838 -1.975 1.694; H 2.612 -0.500 2.637; C 1.125 -1.023 -2.676; N 0.642 0.104 -1.922; C 0.427 1.240 -2.785; H 2.038 -0.761 -3.230; H 0.393 -1.373 -3.423; H 1.353 -1.860 -2.018; H 0.115 2.112 -2.215; H -0.345 1.040 -3.546; H 1.347 1.497 -3.330; C -3.362 0.497 0.136; N -2.331 0.372 -0.873; C -2.281 -0.719 -1.535; H -2.952 0.948 1.038; H -4.145 1.160 -0.240; H -3.816 -0.466 0.398; H -2.980 -1.544 -1.360; H -1.618 -0.797 -2.387; H -0.635 -1.589 -0.669"}}, "rates": {"method": "Transition-state theory for this one path, with no tunnelling or recrossing. It's capped where the step or its reverse would outrun the collisions of hard spheres 5 Å across. It's the forward rate alone, in the high-pressure limit, so a small molecule at a reactor's pressure can be far slower, and a surface far faster. The rates aren't checked against measurements, and an error of 10 kJ/mol changes one 8-fold at 300 °C. The methods share their entropies, whose error can be tenfold too, and isn't in the spread.", "200 °C": {"log10_of_the_rate_per_s": {"ωB97M-V": -3.7, "PBE0-D3(BJ)": -4.7, "r²SCAN-D4": -4.2, "ωB97M(2)": -3.7}, "spread_across_methods_in_powers_of_ten": 0.9, "in_ωB97M-V": {"set_by": "the saddle", "ΔH_kJ_per_mol": 151, "log10_of_the_prefactor_of_exp(−ΔH/RT)_per_s": 13.0}}, "300 °C": {"log10_of_the_rate_per_s": {"ωB97M-V": -0.8, "PBE0-D3(BJ)": -1.5, "r²SCAN-D4": -1.2, "ωB97M(2)": -0.7}, "spread_across_methods_in_powers_of_ten": 0.8, "in_ωB97M-V": {"set_by": "the saddle", "ΔH_kJ_per_mol": 151, "log10_of_the_prefactor_of_exp(−ΔH/RT)_per_s": 13.0}}, "400 °C": {"log10_of_the_rate_per_s": {"ωB97M-V": 1.3, "PBE0-D3(BJ)": 0.7, "r²SCAN-D4": 1.0, "ωB97M(2)": 1.3}, "spread_across_methods_in_powers_of_ten": 0.7, "in_ωB97M-V": {"set_by": "the saddle", "ΔH_kJ_per_mol": 151, "log10_of_the_prefactor_of_exp(−ΔH/RT)_per_s": 13.0}}}, "species": [{"species": "Ta(NMe2)5", "name": "pentakis(dimethylamido)tantalum (PDMAT)", "formula": "C10H30N5Ta", "spin": "singlet", "starts_relaxed": {"by the learned potential": 40, "by DFT, until clearly higher": 1}, "in_PBE0-D3(BJ)": {"bonds_to_the_centre": [{"ligand": "NMe2", "count": 2, "distances_Å": {"Ta–N": 2.023}, "bond_order": 0.9, "relaxed_force_constant_N_per_m": 278, "ligand's_intrinsic_charge_e": -0.32}, {"ligand": "NMe2", "count": 2, "distances_Å": {"Ta–N": 2.039}, "bond_order": 0.9, "relaxed_force_constant_N_per_m": 269, "ligand's_intrinsic_charge_e": -0.32}, {"ligand": "NMe2", "count": 1, "distances_Å": {"Ta–N": 1.98}, "bond_order": 1.0, "relaxed_force_constant_N_per_m": 355, "ligand's_intrinsic_charge_e": -0.27}], "angles_degrees": {"N–Ta–N": [86, 87, 102, 109, 142, 157]}, "centre's_charge_e": {"intrinsic": 1.53, "Bader": 2.69}, "dipole_moment_D": 0.72, "highest_filled_level_eV": -5.47, "orbital_gap_eV": 5.19, "zero_point_energy_kJ_per_mol": 1076.7, "entropy_at_298_K_J_per_mol_K": 671, "strongest_harmonic_infrared_bands_[cm⁻¹,km/mol]": [[989, 526], [999, 182], [2959, 328], [2969, 649], [2991, 366]], "atoms_Å": "Ta 0.000 0.000 0.000; C 0.875 2.609 1.448; N 0.380 1.970 0.260; C 0.035 2.936 -0.751; H 1.724 3.271 1.224; H 1.204 1.869 2.178; H 0.106 3.235 1.929; H -0.372 2.451 -1.640; H -0.714 3.664 -0.403; H 0.921 3.510 -1.059; C -1.604 -1.699 2.048; N -0.638 -1.646 0.986; C -0.035 -2.935 0.759; H -2.110 -0.739 2.160; H -1.140 -1.949 3.015; H -2.368 -2.468 1.859; H -0.792 -3.669 0.448; H 0.452 -3.338 1.660; H 0.721 -2.885 -0.025; C 2.962 0.353 0.398; N 1.797 -0.344 0.899; C 2.120 -1.002 2.137; H 3.342 1.089 1.121; H 3.780 -0.353 0.197; H 2.738 0.882 -0.529; H 1.238 -1.472 2.567; H 2.893 -1.773 1.998; H 2.519 -0.290 2.875; C 1.514 -1.297 -2.296; N 0.389 -0.490 -1.879; C -0.408 -0.083 -3.015; H 2.148 -0.749 -3.006; H 1.178 -2.214 -2.797; H 2.129 -1.579 -1.442; H -1.269 0.503 -2.697; H -0.776 -0.955 -3.572; H 0.184 0.525 -3.713; C -2.659 1.672 0.442; N -1.961 0.546 -0.118; C -2.913 -0.414 -0.632; H -1.963 2.372 0.898; H -3.243 2.209 -0.320; H -3.375 1.353 1.216; H -3.607 -0.761 0.146; H -3.522 0.033 -1.431; H -2.410 -1.290 -1.043"}}, {"species": "TaH(NMe2)4", "name": "tetrakis(dimethylamido)hydridotantalum", "formula": "C8H25N4Ta", "spin": "singlet", "starts_relaxed": {"by the learned potential": 32, "by DFT, until clearly higher": 2}, "in_PBE0-D3(BJ)": {"bonds_to_the_centre": [{"ligand": "H", "count": 1, "distances_Å": {"Ta–H": 1.773}, "bond_order": 0.8, "relaxed_force_constant_N_per_m": 183, "ligand's_intrinsic_charge_e": -0.28}, {"ligand": "NMe2", "count": 2, "distances_Å": {"Ta–N": 2.02}, "bond_order": 0.94, "relaxed_force_constant_N_per_m": 310, "ligand's_intrinsic_charge_e": -0.28}, {"ligand": "NMe2", "count": 2, "distances_Å": {"Ta–N": 1.985}, "bond_order": 0.98, "relaxed_force_constant_N_per_m": 332, "ligand's_intrinsic_charge_e": -0.28}], "angles_degrees": {"H–Ta–N": [75, 82, 119, 121], "N–Ta–N": [95, 96, 97, 120, 157]}, "centre's_charge_e": {"intrinsic": 1.4, "Bader": 2.56}, "dipole_moment_D": 1.84, "highest_filled_level_eV": -5.89, "orbital_gap_eV": 5.59, "zero_point_energy_kJ_per_mol": 879.4, "entropy_at_298_K_J_per_mol_K": 606, "strongest_harmonic_infrared_bands_[cm⁻¹,km/mol]": [[995, 331], [1805, 261], [2978, 501], [2984, 302], [3019, 279]], "atoms_Å": "Ta 0.000 0.000 0.000; H -1.030 0.412 -1.383; C -2.742 0.321 1.313; N -1.770 -0.599 0.767; C -2.429 -1.809 0.330; H -3.501 0.601 0.568; H -3.271 -0.136 2.161; H -2.261 1.234 1.662; H -1.710 -2.520 -0.077; H -2.948 -2.290 1.171; H -3.181 -1.606 -0.445; C 0.711 2.718 1.219; N 0.369 1.330 1.427; C 0.330 0.994 2.830; H 0.762 2.945 0.155; H -0.036 3.382 1.674; H 1.682 2.959 1.673; H -0.405 1.609 3.367; H 0.048 -0.050 2.973; H 1.306 1.156 3.308; C 0.811 -2.622 1.262; N 0.852 -1.791 0.081; C 1.599 -2.423 -0.982; H 1.818 -2.801 1.662; H 0.207 -2.159 2.043; H 0.368 -3.603 1.041; H 1.633 -1.781 -1.861; H 1.140 -3.377 -1.274; H 2.630 -2.640 -0.669; C 2.650 0.854 -0.939; N 1.263 0.794 -1.356; C 1.113 1.336 -2.679; H 3.020 1.888 -0.925; H 3.298 0.284 -1.619; H 2.781 0.442 0.065; H 1.720 0.782 -3.411; H 1.445 2.384 -2.723; H 0.070 1.288 -2.987"}}, {"species": "MeN=CH2", "name": "N-methylmethanimine", "formula": "C2H5N", "smiles": "C=NC", "spin": "singlet"}], "run_times": ["search over shapes, conformers and spins, with the learned potential OrbMol-v2, 3 runs (8 to 46 atoms): 23 to 579 s each on 4 vCPUs (AMD EPYC).", "PBE0-D3(BJ) relaxations and vibrations, in the DFT code, 2 runs (38 to 46 atoms): 586 to 721 s each on 16 vCPUs (AMD EPYC).", "single points in four functionals, with PBE0's charges and bond orders, in the DFT code, 3 runs (38 to 46 atoms): 241 to 329 s each on 16 vCPUs (AMD EPYC).", "PBE0-D3(BJ) relaxations and vibrations, in the DFT code (8 atoms): 34 s on 4 vCPUs (AMD EPYC).", "single points in four functionals, with PBE0's charges and bond orders, in the DFT code (8 atoms): 23 s on 4 vCPUs (AMD EPYC).", "PBE0 single points without and with spin–orbit coupling, in the DFT code, 3 runs (38 to 46 atoms): 18 to 31 s each on 16 vCPUs (AMD EPYC).", "PBE0 single points without and with spin–orbit coupling, in the DFT code (8 atoms): 4 s on 4 vCPUs (AMD EPYC).", "search for the saddle point, with the learned potential OrbMol-v2 (46 atoms): 2,672 s on 4 vCPUs (AMD EPYC).", "PBE0-D3(BJ) saddle search and vibrations, in the DFT code (46 atoms): 1,907 s on 16 vCPUs (AMD EPYC)."]}